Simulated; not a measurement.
{"material": "amorphous Ga₆₈In₂₅Zn₇ oxide", "family": "amorphous oxide semiconductors", "design": {"base": "Ga", "second": "Zn", "second_percent": 7, "third": "In", "third_percent": 25, "fourth": null, "fourth_percent": 0}, "nominal_atomic_percent": {"Ga": 27.59, "In": 10.14, "O": 59.43, "Zn": 2.84}, "method": "One cell of this glass, which learned potentials quenched from the melt and DFT then relaxed. One cell's values scatter about the glass's. Springs kept the hot anions from pairing. So fast a quench leaves more disorder than a real glass has, and the composition may really crystallise or unmix. VASP then calculated the cells in r²SCAN+rVV10 at one k-point, without spin. A cell counts as relaxed if no force is over 0.15 eV/Å. A learned potential proposes how the ions follow a strain or a field, and directions in which it slides are pinned. That can leave one cell's modulus a fifth too high. The moduli are Voigt's averages, an upper bound. Neighbours are counted within 1.32 times the cation's usual distance to its three nearest anions, and their means are over the cations. The mean bond length averages each kind of bond's median. The formation energy is from the elements' crystals and molecules, whose runs had their own cutoff and k-meshes, with no correction. The electrons' responses are plain r²SCAN's. ε∞ is from our DFT code, by perturbation theory on a 3×3×3 mesh, with the cells as VASP had relaxed them. The ions' part of κ is VASP's, with Born charges from a finite field at one k-point. The spectrum is VASP's, of independent electrons on a 3×3×3 mesh, with the empty bands raised by HSE06's shift. Tauc's line is fitted where α is 30,000 to 200,000 per cm, and no gap is given where it ends well below the cells' lowest transitions. The index is at 633 nm, from our DFT code's ε∞, with that spectrum's dispersion.", "check_against_measurements": {"summary": "Against measurements on dense films and bulk glasses of oxides and oxynitrides, this method's mean error, and its root-mean-square error in a change, were: density 1% low and 5% (45 cases); Young's modulus 18% low and 21% (29 cases); index 1% high and 3% (34 cases); dielectric constant κ 3% low and 37% (76 cases); Tauc gap 13% low and 23% (31 cases, and 1 with no value). Over amorphous materials of all sorts, they were 1% high and 2% for 50 bond lengths, and 1% high and 13% for 53 coordination numbers. No formation energy or thermal conductivity was compared. Those cases had ε∞ from VASP's finite field at one k-point, so the index and κ with our DFT code's ε∞ haven't been compared with measurements.", "properties": {"density": {"bar": "met", "least_change_taken_as_resolved": "12%"}, "Young's modulus": {"bar": "missed, with an error in a change of 21% (23% among films), against a bar of 11% and 64% for predicting no change", "least_change_taken_as_resolved": "26%"}, "refractive index": {"bar": "missed, with an error in a change of 4.1% among films, against a bar of 3.5% and 19% for predicting no change", "least_change_taken_as_resolved": "7%"}, "dielectric constant κ": {"bar": "missed, with an error in a change of 37% (45% among films), against a bar of 15% and 90% for predicting no change", "least_change_taken_as_resolved": "57%"}, "mean bond length": {"bar": "missed, with an error in a change of 2.7% among films, against a bar of 2% and 22% for predicting no change", "least_change_taken_as_resolved": "4%"}, "mean coordination number": {"bar": "missed, with an error in a change of 13% (15% among films), against a bar of 10% and 69% for predicting no change", "least_change_taken_as_resolved": "17%"}}}, "atoms_in_the_cell": {"Ga": 28, "In": 10, "O": 60, "Zn": 3}, "density_g_per_cm3": 5.528, "youngs_modulus_gpa": 110.754, "mean_coordination": 4.707, "mean_bond_length_angstrom": 1.963, "formation_energy_ev_per_atom": -1.917, "static_dielectric_constant": 10.984, "refractive_index": 1.966, "bulk_modulus_gpa": 100.658, "shear_modulus_gpa": 42.06, "electronic_dielectric_constant": 3.724, "hse06_gap_between_levels_at_gamma_ev": 3.181, "failures": [], "structure_from_the_learned_potential": {"cubic_cell_side_angstrom": 10.876, "positions_angstrom": {"Ga": [[4.837, 10.587, 9.182], [1.793, 0.253, 8.149], [3.38, 1.031, 0.41], [8.692, 5.407, 3.948], [8.201, 9.178, 1.567], [0.448, 5.243, 5.929], [0.265, 0.451, 5.227], [1.351, 3.406, 8.817], [4.26, 4.434, 7.732], [4.4, 7.148, 5.978], [4.978, 7.591, 8.782], [7.449, 9.761, 9.423], [6.793, 4.298, 1.889], [5.252, 2.932, 10.597], [9.88, 5.634, 8.528], [7.442, 8.061, 4.269], [6.941, 5.1, 9.542], [2.962, 8.636, 0.237], [0.285, 1.537, 10.782], [5.702, 4.942, 4.472], [4.035, 9.892, 6.286], [6.982, 3.294, 6.482], [2.492, 2.65, 5.949], [7.405, 6.069, 6.832], [2.39, 4.502, 0.749], [2.506, 1.921, 2.899], [8.433, 0.136, 3.996], [1.334, 8.269, 4.745]], "In": [[10.575, 8.888, 10.053], [10.86, 7.089, 1.894], [0.48, 10.407, 1.998], [3.822, 9.735, 3.269], [2.529, 5.278, 3.535], [9.726, 4.168, 0.525], [10.365, 2.833, 3.358], [5.497, 1.59, 3.949], [5.325, 6.871, 1.701], [10.363, 8.359, 7.162]], "O": [[9.541, 1.348, 4.847], [7.507, 4.711, 5.225], [0.513, 5.319, 0.996], [9.039, 7.177, 3.888], [6.424, 7.095, 5.57], [8.77, 5.313, 9.959], [3.959, 0.779, 2.315], [4.922, 8.553, 7.173], [3.778, 6.212, 7.539], [1.757, 9.595, 3.398], [6.473, 6.546, 8.45], [1.907, 4.287, 5.304], [9.413, 10.036, 2.741], [0.894, 1.235, 3.647], [4.096, 8.502, 1.683], [0.192, 7.038, 8.982], [6.78, 8.544, 2.584], [0.084, 9.526, 5.492], [3.617, 0.055, 7.705], [7.831, 9.695, 5.169], [6.932, 2.952, 0.553], [5.402, 4.01, 9.135], [7.726, 10.409, 0.267], [10.677, 3.082, 9.91], [6.579, 5.873, 3.049], [6.536, 0.038, 8.268], [4.204, 6.064, 4.499], [8.662, 4.349, 2.393], [9.163, 6.556, 7.038], [3.472, 7.413, 9.86], [7.207, 0.934, 2.916], [6.281, 5.488, 0.433], [9.823, 2.161, 1.405], [0.224, 4.509, 7.65], [7.707, 4.346, 7.779], [3.204, 10.273, 10.32], [3.189, 8.535, 5.27], [4.99, 10.501, 4.842], [5.002, 1.147, 10.315], [5.639, 3.536, 3.211], [2.901, 3.202, 7.641], [3.617, 2.983, 0.588], [10.485, 10.747, 0.088], [6.748, 1.685, 5.739], [5.267, 4.088, 6.206], [8.948, 9.065, 8.667], [2.26, 4.716, 9.77], [1.344, 1.219, 6.512], [1.186, 8.546, 0.771], [0.88, 7.03, 6.161], [9.36, 7.968, 0.779], [0.845, 9.608, 8.322], [1.682, 1.573, 9.394], [3.465, 2.077, 4.538], [1.752, 3.58, 2.487], [1.171, 6.863, 3.529], [1.669, 1.162, 1.198], [5.742, 8.984, 9.793], [10.229, 4.535, 4.578], [3.46, 5.693, 1.695]], "Zn": [[7.894, 1.304, 1.108], [2.054, 6.471, 8.921], [6.891, 10.741, 6.451]]}}, "structure_relaxed_by_dft": {"cubic_cell_side_angstrom": 10.853, "positions_angstrom": {"Ga": [[4.831, 10.562, 9.167], [1.801, 0.24, 8.162], [3.356, 1.028, 0.392], [8.68, 5.394, 3.941], [8.159, 9.174, 1.555], [0.458, 5.243, 5.918], [0.255, 0.453, 5.232], [1.35, 3.39, 8.792], [4.244, 4.423, 7.728], [4.396, 7.143, 5.967], [4.96, 7.567, 8.773], [7.432, 9.731, 9.395], [6.788, 4.303, 1.883], [5.237, 2.932, 10.596], [9.85, 5.602, 8.501], [7.435, 8.042, 4.246], [6.93, 5.085, 9.525], [2.925, 8.608, 0.239], [0.258, 1.533, 10.766], [5.69, 4.939, 4.469], [4.035, 9.886, 6.275], [6.988, 3.277, 6.473], [2.489, 2.632, 5.938], [7.395, 6.054, 6.814], [2.37, 4.513, 0.741], [2.503, 1.914, 2.882], [8.413, 0.148, 3.994], [1.344, 8.259, 4.729]], "In": [[10.544, 8.842, 10.042], [10.771, 7.075, 1.931], [0.477, 10.373, 1.995], [3.843, 9.715, 3.258], [2.517, 5.265, 3.529], [9.705, 4.167, 0.523], [10.376, 2.835, 3.347], [5.486, 1.593, 3.927], [5.304, 6.86, 1.698], [10.349, 8.335, 7.146]], "O": [[9.518, 1.366, 4.841], [7.504, 4.702, 5.227], [0.507, 5.33, 0.995], [9.05, 7.17, 3.831], [6.408, 7.083, 5.549], [8.752, 5.328, 9.955], [3.962, 0.771, 2.3], [4.922, 8.548, 7.17], [3.76, 6.206, 7.524], [1.773, 9.583, 3.387], [6.462, 6.53, 8.423], [1.92, 4.279, 5.3], [9.391, 10.007, 2.739], [0.902, 1.229, 3.656], [4.084, 8.492, 1.668], [0.183, 7.011, 8.961], [6.733, 8.543, 2.581], [0.079, 9.5, 5.476], [3.621, 0.084, 7.688], [7.831, 9.661, 5.161], [6.941, 2.959, 0.535], [5.385, 4.004, 9.125], [7.692, 10.408, 0.257], [10.634, 3.082, 9.875], [6.585, 5.88, 3.05], [6.522, 0.039, 8.242], [4.191, 6.061, 4.481], [8.655, 4.336, 2.388], [9.165, 6.531, 6.99], [3.451, 7.378, 9.852], [7.187, 0.935, 2.898], [6.26, 5.49, 0.433], [9.807, 2.153, 1.405], [0.225, 4.483, 7.626], [7.716, 4.325, 7.785], [3.175, 10.243, 10.275], [3.196, 8.53, 5.253], [5.011, 10.486, 4.835], [4.995, 1.146, 10.299], [5.628, 3.537, 3.194], [2.905, 3.175, 7.632], [3.595, 2.983, 0.605], [10.447, 10.709, 0.082], [6.749, 1.674, 5.71], [5.27, 4.087, 6.203], [8.927, 9.025, 8.64], [2.261, 4.708, 9.736], [1.336, 1.212, 6.523], [1.154, 8.514, 0.789], [0.917, 7.024, 6.164], [9.302, 7.941, 0.771], [0.849, 9.57, 8.317], [1.69, 1.57, 9.406], [3.472, 2.08, 4.523], [1.716, 3.573, 2.487], [1.162, 6.847, 3.522], [1.654, 1.15, 1.203], [5.729, 8.955, 9.794], [10.217, 4.528, 4.574], [3.456, 5.686, 1.699]], "Zn": [[7.889, 1.311, 1.097], [2.043, 6.459, 8.866], [6.86, 10.703, 6.422]]}}, "run_times": ["r²SCAN response to a field in our DFT code, 4 runs (99 to 101 atoms): 26 to 32 s each on one H100."]}